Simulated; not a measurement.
{"formula": "SrNbNiAs2", "space_group": "I-4m2", "property": "magnetic ground state among collinear orders", "method": {"name": "r²SCAN", "program": "dft", "known_error": "On metals with no moment on V to Ni or in an f shell in our tests, it told rightly whether a magnet has a net moment or is an antiferromagnet in 4 of 7, gave moments to 7 of 18 that have no magnetic order, and made weak magnets' moments several times too large. Its competing phases and elements may have used any of our builds. Put on one zero, their energies agreed within 0.13 meV per atom in nine of ten, but about one magnetic run in fifty ended in another state."}, "notes": ["The moments are spins alone, and a site's is that within a sphere whose radius is about 0.4 of its atom's shortest bond.", "The polarisation is averaged over about 0.1 eV.", "Moments that are too large can reverse the polarisation's sign, as they do in iron.", "In our tests r²SCAN made most magnetic metals' net moments too large, a few by over half. A weak moment can be several times too large, and even a large one may not be real."], "caution": "Some of these results are doubtful; see the notes after them.", "values": {"magnetic_order": "ferromagnetic", "kind_of_order_is_decided_in_this_method": false, "net_moment_μB_per_formula_unit": 0.49, "magnetisation_T": 0.055, "site_moments_μB": {"Nb": 0.24, "Ni": 0.11}, "spin_polarisation_at_fermi_level_percent": 14, "list_of_orders": [{"order": "parallel spins", "energy_meV_per_magnetic_atom": 0}, {"order": "no moments", "energy_meV_per_magnetic_atom": 4.9}]}, "structure": {"cell": {"a": 3.985, "c": 13.129}, "sites": [["Sr", "2a", 0, 0, 0], ["Nb", "2c", 0, 0.5, 0.25], ["Ni", "2d", 0, 0.5, 0.75], ["As", "4e", 0, 0, 0.3657]], "relaxed_in": "r²SCAN", "starting_structure": "a calculated one from the Alexandria database"}, "ground_state": {"method": "r²SCAN", "program": "dft", "energy_above_hull_meV_per_atom": 85}, "notes_on_the_results": {"notes": ["By their coarse meshes of k-points, the list's energies can be several meV off.", "The magnetic order is undecided, since the lowest states are too close to rank with confidence. One of them has no moments, and the values are for another. DFT often gives a metal weak moments that the real one lacks, so this one's may not be real.", "This is the lowest state found from six collinear starts. The list's distances and energies, per Nb, are from rougher runs with fewer k-points, on the structure relaxed from parallel spins. With the full k-points, and relaxed only where that promised a gain, the best other state lies 3.0 meV per Nb higher."]}}